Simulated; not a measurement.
{"material": "amorphous Si₆₅H₂₂N₇C₆ at 2.010 g/cm³", "nominal_atomic_percent": {"C": 6.0, "H": 22.0, "N": 7.0, "Si": 65.0}, "how_its_cells_were_made": "Learned potentials (NEPs) cooled 6 melts of about 117 atoms (starting temperature 2300 to 2600 K) at 5 to 20 K/ps, at the stated density. Of several coolings of each, the amorphous one of lowest energy was annealed by the learned potential PET-MAD. The amorphous ones were 5 from NEP89 and 1 from the NEP fitted to PBEsol. VASP, in r²SCAN+rVV10 without spin, then relaxed each glass's atoms at 0 K. Springs hindered gas molecules from forming while it was hot. The density is an input. So fast a quench leaves far more dangling bonds than a real film has, and the composition may really crystallise or unmix.", "caution": "Some of these results are doubtful; see the notes after them.", "remarks": ["Some of these results are doubtful; see the notes after them."], "cell": "Number 1 of 6. One cell's values scatter about the glass's.", "atoms_in_the_cell": {"C": 7, "H": 26, "N": 8, "Si": 76}, "structure": {"method": "A learned potential's quench, last relaxed in r²SCAN+rVV10 by our DFT code.", "cubic_cell_side_angstrom": 12.487, "positions_angstrom": {"C": [[4.6, 0.39, 1.58], [2.06, 11.98, 0.89], [10.25, 2.02, 3.49], [3.19, 10.6, 3.39], [7.29, 0.54, 2.28], [4.84, 0.62, 4.69], [10.13, 0.92, 0.94]], "H": [[10.82, 7.33, 10.06], [5.39, 3.05, 5.94], [5.65, 6.11, 9.37], [7.38, 6.45, 1.34], [7.41, 3.08, 6.72], [11.57, 8.77, 2.75], [0.46, 7.69, 9.25], [9.05, 5.13, 7.78], [2.98, 1.98, 12.31], [8.58, 11.82, 6.93], [11.85, 8.55, 6.72], [6.14, 6.24, 6.38], [12.33, 10.75, 8.2], [1.31, 4.62, 2.59], [9.96, 3.37, 9.57], [12.02, 7.43, 11.44], [0.81, 9.29, 4.18], [5.59, 2.61, 2.93], [12.38, 4.66, 11.46], [10.42, 10.34, 7.3], [1.72, 2.04, 10.51], [5.84, 9.91, 8.4], [7.63, 4.77, 5.06], [2.13, 4.0, 0.32], [1.69, 4.06, 10.46], [4.07, 1.98, 10.98]], "N": [[0.04, 0.83, 2.86], [8.78, 3.42, 1.43], [1.92, 0.41, 4.76], [12.29, 3.1, 1.12], [3.96, 11.06, 6.09], [4.47, 9.94, 0.94], [1.24, 3.08, 4.69], [2.29, 2.18, 2.25]], "Si": [[1.09, 1.01, 9.65], [2.83, 6.86, 1.0], [1.03, 10.83, 7.29], [5.1, 8.64, 8.04], [1.43, 9.94, 2.99], [6.55, 10.12, 4.43], [6.77, 7.21, 7.34], [1.44, 3.54, 1.54], [4.59, 8.31, 1.65], [12.19, 12.03, 10.9], [11.02, 6.12, 1.62], [8.57, 9.41, 1.76], [9.79, 7.8, 9.1], [3.65, 11.24, 1.72], [9.46, 1.43, 11.71], [0.54, 0.19, 5.9], [5.61, 11.74, 5.82], [10.9, 7.43, 7.03], [6.67, 2.87, 9.89], [11.09, 11.83, 0.49], [3.35, 11.92, 4.69], [8.67, 9.53, 10.42], [4.36, 2.74, 9.74], [1.61, 10.74, 11.97], [6.54, 0.08, 7.86], [7.92, 11.33, 2.97], [9.3, 3.68, 12.16], [3.44, 10.55, 10.49], [4.34, 2.0, 5.98], [8.91, 5.21, 4.43], [9.89, 2.3, 8.51], [10.03, 9.75, 12.44], [1.42, 6.36, 5.48], [8.33, 6.04, 8.75], [0.24, 4.54, 4.43], [6.21, 0.08, 0.62], [11.65, 8.0, 0.29], [1.73, 7.64, 8.44], [10.17, 0.27, 9.76], [7.97, 11.73, 9.65], [1.58, 8.71, 6.42], [7.64, 2.18, 7.88], [5.58, 1.12, 3.02], [3.83, 9.28, 6.13], [11.49, 4.39, 0.14], [7.87, 8.76, 5.88], [12.2, 5.43, 7.11], [9.27, 10.61, 6.4], [10.56, 3.51, 4.62], [2.22, 3.11, 6.24], [3.6, 6.47, 11.25], [2.91, 4.63, 9.81], [8.86, 1.7, 2.13], [9.02, 5.02, 2.12], [9.58, 7.39, 5.05], [4.36, 1.0, 8.15], [5.89, 6.38, 10.83], [0.62, 1.91, 7.48], [5.4, 10.44, 12.02], [11.26, 0.5, 4.21], [6.75, 8.53, 11.37], [1.33, 8.74, 0.9], [2.97, 1.12, 1.02], [7.69, 4.82, 10.73], [2.0, 5.29, 7.64], [10.23, 8.91, 3.38], [1.48, 1.69, 3.69], [11.39, 1.89, 1.93], [6.89, 7.89, 1.14], [2.65, 11.96, 8.73], [7.23, 0.94, 11.2], [11.27, 3.24, 6.87], [3.51, 8.31, 9.73], [4.45, 9.19, 3.84], [0.5, 11.77, 1.93], [9.91, 11.1, 4.2]]}}, "density": {"method": "It's an input.", "g_per_cm3": 2.01}, "pressure": {"method": "The static pressure at that density, in r²SCAN+rVV10 by our DFT code.", "known_error": "It was within 1.5 GPa of VASP's in 19 films. It depends on the quench, and isn't a prediction of a deposited film's stress.", "gpa": -1.6}, "thermal_conductivity": {"method": "Calculated by the harmonic theory of Allen and Feldman, in r²SCAN+rVV10 without spin, by our plane-wave PAW DFT code. That relaxed the cell's atoms again at its volume, to 0.003 eV/Å, and found its force constants by perturbation theory, at 500 eV and the k-point (¼, ¼, ¼). They were interpolated to 4×4×4 wavevectors, with the long-ranged forces of the Born charges. A mode's diffusivity sums its couplings to the others by the heat flux, and we gave that sum's delta function a Gaussian's standard deviation of 1.2 meV, which is four spacings of the lower half of the modes. The modes have Bose–Einstein statistics, and the structure is frozen at every temperature. Anharmonicity, the long free paths of sound waves, any electrons' heat and a film's interfaces are left out.", "known_error": "It failed its check, and can read far too low. For 17 films of silicon nitride, silicon and carbon at room temperature, it gave a median 0.7 of the measured value, and 0.4 to 1.0 for eight in ten. It told them apart no better than one constant does. Hydrogenated silicon came out at a third of the measured value, and a bulk diamond-like carbon at under a tenth. Three carbon films read 0.8 to 1.5 at room temperature, and 0.4 to 0.9 at 100 K.", "cautions": ["Some of these results are doubtful; see the notes after them."], "at_300_k_w_per_m_k": 0.51, "along_x_y_and_z_at_300_k_w_per_m_k": [0.543, 0.486, 0.502], "by_temperature_w_per_m_k": {"100 K": 0.296, "150 K": 0.391, "200 K": 0.449, "250 K": 0.486, "300 K": 0.51, "400 K": 0.538, "500 K": 0.553, "600 K": 0.562}, "notes_on_the_results": {"cautions": ["In this cell, halving or doubling the Gaussian changes the value at 100 K by 11%."]}}, "dielectric_response": {"method": "Perturbation theory in r²SCAN+rVV10 by our DFT code, on a shifted 2×2×2 mesh, with the ions' part from the harmonic modes at Γ. One soft mode can dominate that part in a cell.", "known_error": "These weren't checked against measurements, and defect levels in a quenched cell's gap can inflate them. In 16 cells the electronic constant was a median 7% above that of a method in VASP, and the static one 11%.", "electronic_dielectric_constant": 10.2, "static_dielectric_constant": 12.5, "mean_born_charges_e": {"C": -2.88, "H": -0.59, "N": -3.04, "Si": 0.79}}, "notes_on_the_results": {"caution": ["Some or all of this glass's cells have partly unmixed, into domains about as wide as a cell. So the values can depend on the cell's size, and needn't be a uniform glass's."], "remarks": ["The cells together hold free molecules, which a real film might lose: 9 CH4."]}, "run_times": ["r²SCAN+rVV10 relaxation, perturbation theory with a field and Allen–Feldman sums in our DFT code (117 atoms): 1,823 s on 16 vCPUs (AMD EPYC)."]}